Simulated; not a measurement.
{"formula": "CsGaAl2I8", "space_group": "R-3", "property": "Bader charges", "method": {"name": "r²SCAN+rVV10, with Bader's analysis of the density", "program": "our DFT code", "known_error": "In our tests on over 100 crystals, our DFT code's and VASP's mean charges of an element differed by 0.01 e in the median, and by about 0.3 e at most, in perchlorates, where our DFT code's match a calculation with all the electrons."}, "notes": ["A Bader charge is not an oxidation state: in a salt it's usually smaller, and in an alloy it also counts how the atoms share the space.", "Our own script averages the atoms' charges, and gives any maximum of the density on a bond between two like atoms of a non-metal or metalloid to those atoms.", "The values leave out spin–orbit coupling.", "The remaining notes are on the crystal's structure and ground state.", "The gap of a halide in r²SCAN+rVV10 is typically 25 to 35% too narrow, by our tests."], "values": {"mean_charges_e": {"Cs": 0.85, "Ga": 0.59, "Al": 2.19, "I": -0.73}, "mean_basin_volumes_Å3": {"Cs": 42.3, "Ga": 24.9, "Al": 6.8, "I": 52.3}}, "structure": {"cell": {"a": 7.405, "c": 31.558}, "sites": [["Cs", "3a", 0, 0, 0], ["Ga", "3b", 0, 0, 0.5], ["Al", "6c", 0, 0, 0.2532], ["I", "6c", 0, 0, 0.3337], ["I", "18f", -0.0057, 0.3549, 0.4397]], "relaxed_in": "r²SCAN+rVV10", "starting_structure": "a calculated one from the Alexandria database"}, "ground_state": {"method": "r²SCAN+rVV10", "program": "our DFT code", "energy_above_hull_meV_per_atom": 5, "magnetic_order": "none"}, "run_times": {"this_property": ["Our DFT code, r²SCAN+rVV10 single point with Bader charges (12 atoms, 81 k-points): 58 s on 4 vCPUs (Intel Xeon)."]}}